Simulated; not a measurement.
{"material": "amorphous SiO₂/largely crystalline HfO₂ with an oxide layer of 50% La and 50% Ra", "family": "dipole layers between amorphous silica and largely crystalline hafnia", "design": {"dopant": "La", "codopant": "Ra", "share": 50}, "added_cations_1e14_per_cm2": {"La": 3.63, "Ra": 3.63}, "method": "Learned potentials made this structure. NEP89 quenched the two films, and PET-MAD relaxed them, and then, with every mass set to 25 u, melted the middle of the stack at 5000 K, held it at 3200 K for 4.5 ps, cooled it to 1400 K in 9 ps and then to 100 K, and relaxed it. r²SCAN at 500 eV (PAW, Γ point, dipole correction) then relaxed it for up to 12 steps, towards 0.12 eV/Å. Atoms tagged 0 stayed where the potentials put them, and those tagged 2 moved as one body. The undoped stacks' and crystalline oxides' values were calculated beforehand in the DFT code, with the same PAW files. A threshold shift is the vacuum step of a blank, which is the same stack with a layer of HfO₂, less this stack's.", "check_against_measurements": "This method missed its check: for six elements, differences between mean shifts were 0.32 V off, where 0.25 was allowed and predicting no change gives 0.44. That supports a large change's direction, and not its size. The other quantities are unchecked. No measured shift was compared for Ra.", "limits": "There is no silicon channel, gate metal or fixed charge, and the layer was put at the interface by hand. The potentials have no explicit long-range electrostatics. PET-MAD's energies favour large dipoles more than r²SCAN's do, so it probably exaggerates differences between layers. The slab's free faces can set its gap. The melt's height is fixed by an assumed volume for each oxide, which the added thickness mostly repeats.", "note": "This is one small glass. Its step scatters from glass to glass by 0.6 to 1.2 V, depending on the layer, so only the mean of many is a prediction. A state's shares are as the DFT code divides it among the atoms, and another division would give other shares.", "zero_of_the_shifts": "The blank only adds HfO₂ to HfO₂, which should shift nothing, yet its vacuum step lies 0.26 ± 0.05 V from that of the stack with no layer, for an unknown cause. So the zero of these shifts is unsure by about that much, and those from the blank were mostly more negative than the measured ones.", "threshold_shift_of_all_cells_V": {"mean": -1.103, "standard_error": 0.084, "cells": 127, "mean_from_the_stack_with_no_layer": -0.842}, "r2SCAN": {"vacuum_step_hafnia_less_silica_eV": 0.686, "slab_gap_eV": 3.333, "highest_filled_state_shares": {"Si": 0.0, "O": 0.93, "Hf": 0.02, "La": 0.04, "Ra": 0.0}, "lowest_empty_state_shares": {"Si": 0.28, "O": 0.66, "Hf": 0.0, "La": 0.03, "Ra": 0.03}, "threshold_shift_V": -1.927, "largest_force_left_eV_per_angstrom": 0.09, "dopants": {"La": {"effective_coordination_number": 5.78, "oxygen_bond_angstrom": 2.414, "share_of_its_oxygens_on_Si": 0.38, "share_of_its_oxygens_on_Hf": 0.62}, "Ra": {"effective_coordination_number": 6.28, "oxygen_bond_angstrom": 2.844, "share_of_its_oxygens_on_Si": 0.46, "share_of_its_oxygens_on_Hf": 0.5}}, "Si_O_Si_bridges": 43, "oxygens_on_one_Si": 10, "O_O_bonds": 0}, "structure_from_the_learned_potentials": {"cell_angstrom": [10.5, 10.5, 30.0], "elements": "Si Si O O O O Si Si O Si Si Si O O Si O O O O O Si Si Si O Si Si O O Si Si O Si O O O O O Si Si O O O O O O O O O O O Si O Si O O O Si O O O Si O O O O O O O O Si Si O O O O O Hf Hf Hf O O O Hf O O O O O Hf O Hf O Hf O O O O Hf O O Hf O Hf Hf Hf O O Hf Hf O Hf O O O O O Hf O O O O O Hf Hf Hf O Hf O Hf O O O O O O Hf O O O O O Hf O Hf O O La O Ra La O La Ra O O O La Ra O Ra O O", "tags": "111011101000100000101010100111110001000011100110010010100101111001100101112111111212122221212121122212221112112222121112212121122211112222221121111111111111111111", "positions_angstrom": [[1.055, 2.808, 12.318], [8.219, 0.942, 9.378], [1.864, 5.711, 9.748], [2.651, 1.291, 7.412], [2.372, 2.586, 13.165], [1.05, 10.27, 14.411], [3.83, 9.205, 12.83], [8.625, 1.405, 6.303], [5.306, 6.442, 10.884], [2.862, 2.906, 7.343], [1.826, 6.92, 8.695], [10.411, 3.842, 6.253], [2.538, 8.264, 13.313], [6.499, 3.457, 7.576], [7.624, 4.631, 7.62], [4.256, 3.054, 6.421], [7.015, 5.874, 6.796], [8.949, 10.359, 5.88], [4.151, 10.292, 13.951], [7.37, 8.236, 5.754], [0.194, 0.206, 11.111], [3.783, 0.12, 7.45], [2.471, 4.271, 10.108], [3.461, 9.398, 6.419], [6.274, 7.493, 11.626], [7.291, 8.768, 8.961], [8.755, 1.414, 7.946], [0.907, 0.612, 18.815], [8.319, 1.781, 15.263], [7.565, 3.89, 10.409], [8.14, 2.585, 13.777], [5.066, 5.01, 11.606], [2.096, 7.242, 5.549], [6.136, 8.044, 8.07], [7.091, 1.838, 5.816], [0.292, 9.369, 12.054], [9.135, 4.276, 7.166], [0.604, 6.722, 6.037], [6.324, 7.329, 6.607], [3.176, 3.6, 8.801], [0.143, 1.485, 12.073], [7.284, 6.965, 12.746], [7.764, 2.294, 10.143], [7.843, 4.937, 9.184], [9.776, 2.42, 5.671], [7.241, 8.184, 10.487], [1.759, 8.285, 9.59], [1.421, 3.504, 6.836], [3.222, 7.095, 7.872], [8.418, 4.26, 11.725], [3.409, 7.758, 6.394], [8.639, 8.682, 8.001], [1.014, 8.948, 13.53], [4.869, 7.239, 5.885], [3.299, 9.766, 11.398], [10.0, 7.893, 5.772], [8.78, 8.806, 6.353], [1.402, 0.278, 10.039], [7.026, 10.352, 9.208], [5.991, 3.922, 10.799], [8.924, 3.94, 13.238], [5.288, 8.547, 12.425], [5.347, 4.979, 13.164], [5.224, 0.85, 7.225], [3.758, 9.966, 8.911], [1.316, 3.386, 10.802], [3.564, 4.499, 11.283], [0.204, 5.249, 5.416], [0.657, 6.54, 7.654], [2.568, 9.649, 9.958], [5.748, 2.313, 6.704], [9.287, 0.158, 10.317], [9.102, 6.141, 20.136], [8.79, 4.063, 18.743], [8.061, 2.516, 24.579], [7.987, 5.794, 16.849], [10.207, 4.211, 20.417], [5.429, 3.278, 16.603], [7.517, 9.598, 19.478], [6.208, 3.961, 18.598], [3.675, 10.484, 19.552], [2.811, 6.021, 24.572], [10.344, 7.708, 20.54], [0.002, 2.519, 24.521], [1.173, 9.469, 20.874], [8.063, 6.015, 24.574], [2.804, 9.52, 24.576], [10.456, 7.772, 22.565], [9.207, 7.768, 24.151], [4.578, 2.778, 14.897], [6.62, 9.516, 23.051], [1.024, 2.526, 20.862], [9.208, 0.765, 24.153], [1.138, 6.063, 20.823], [7.733, 4.262, 22.762], [3.351, 7.767, 18.532], [9.129, 9.373, 20.602], [3.954, 0.767, 24.151], [5.206, 0.766, 22.567], [7.736, 0.764, 22.765], [2.116, 6.184, 18.654], [5.207, 7.765, 22.564], [3.954, 7.769, 24.148], [3.957, 4.268, 24.153], [5.07, 0.877, 20.518], [1.559, 6.019, 16.79], [2.405, 9.96, 16.988], [1.371, 6.021, 23.045], [7.528, 5.845, 18.887], [6.289, 9.675, 20.964], [6.621, 6.015, 23.05], [7.734, 7.767, 22.763], [5.206, 4.266, 22.568], [10.458, 0.767, 22.566], [6.31, 0.712, 18.858], [0.003, 6.02, 24.518], [7.015, 6.044, 15.132], [1.78, 3.263, 16.354], [0.852, 4.385, 18.808], [2.484, 7.771, 22.757], [2.486, 0.77, 22.76], [4.205, 1.993, 17.383], [6.62, 2.513, 23.052], [10.28, 0.75, 20.442], [1.368, 9.52, 23.046], [8.638, 5.044, 14.36], [7.673, 2.386, 19.166], [10.498, 9.52, 24.521], [1.371, 2.519, 23.048], [2.809, 2.52, 24.577], [10.417, 7.945, 14.157], [3.58, 4.877, 19.188], [0.672, 7.882, 18.731], [9.752, 2.057, 15.906], [5.245, 9.516, 24.519], [9.208, 4.264, 24.149], [5.251, 2.516, 24.525], [5.253, 6.02, 24.524], [8.056, 9.516, 24.584], [2.485, 4.269, 22.762], [6.41, 5.739, 20.626], [5.056, 4.239, 20.371], [10.457, 4.265, 22.563], [2.208, 9.403, 18.909], [8.789, 0.656, 18.834], [8.028, 0.23, 14.885], [2.554, 1.409, 15.35], [9.062, 2.449, 20.632], [5.431, 1.883, 12.763], [10.264, 4.391, 16.639], [7.094, 7.988, 15.24], [2.407, 2.528, 18.768], [10.173, 9.654, 16.654], [3.939, 2.54, 20.54], [7.288, 7.89, 18.547], [7.187, 2.344, 16.34], [8.365, 8.852, 13.534], [5.037, 9.317, 16.787], [0.05, 3.807, 13.164], [2.974, 5.235, 14.634], [5.367, 5.272, 15.979], [6.466, 2.544, 20.83]]}, "structure_after_r2SCAN": {"cell_angstrom": [10.5, 10.5, 30.0], "elements": "Si Si O O O O Si Si O Si Si Si O O Si O O O O O Si Si Si O Si Si O O Si Si O Si O O O O O Si Si O O O O O O O O O O O Si O Si O O O Si O O O Si O O O O O O O O Si Si O O O O O Hf Hf Hf O O O Hf O O O O O Hf O Hf O Hf O O O O Hf O O Hf O Hf Hf Hf O O Hf Hf O Hf O O O O O Hf O O O O O Hf Hf Hf O Hf O Hf O O O O O O Hf O O O O O Hf O Hf O O La O Ra La O La Ra O O O La Ra O Ra O O", "tags": "111011101000100000101010100111110001000011100110010010100101111001100101112111111212122221212121122212221112112222121112212121122211112222221121111111111111111111", "positions_angstrom": [[1.097, 2.718, 12.285], [8.242, 0.922, 9.381], [1.898, 5.711, 9.742], [2.651, 1.291, 7.412], [2.452, 2.44, 13.042], [1.209, 10.221, 14.238], [3.854, 9.067, 12.771], [8.625, 1.405, 6.303], [5.419, 6.327, 10.737], [2.862, 2.906, 7.343], [1.826, 6.92, 8.695], [10.411, 3.842, 6.253], [2.557, 8.12, 13.182], [6.499, 3.457, 7.576], [7.624, 4.631, 7.62], [4.256, 3.054, 6.421], [7.015, 5.874, 6.796], [8.949, 10.359, 5.88], [4.248, 10.106, 13.904], [7.37, 8.236, 5.754], [0.202, 0.148, 11.077], [3.783, 0.12, 7.45], [2.5, 4.272, 10.128], [3.461, 9.398, 6.419], [6.321, 7.397, 11.538], [7.291, 8.768, 8.961], [8.755, 1.414, 7.946], [0.968, 0.487, 18.697], [8.29, 1.721, 15.06], [7.633, 3.872, 10.417], [8.143, 2.558, 13.593], [5.139, 4.975, 11.593], [2.096, 7.242, 5.549], [6.136, 8.044, 8.07], [7.091, 1.838, 5.816], [0.33, 9.287, 11.96], [9.135, 4.276, 7.166], [0.604, 6.722, 6.037], [6.324, 7.329, 6.607], [3.176, 3.6, 8.801], [0.125, 1.446, 12.003], [7.353, 6.866, 12.62], [7.826, 2.277, 10.135], [7.843, 4.937, 9.184], [9.776, 2.42, 5.671], [7.285, 8.168, 10.451], [1.748, 8.294, 9.557], [1.421, 3.504, 6.836], [3.222, 7.095, 7.872], [8.594, 4.279, 11.628], [3.409, 7.758, 6.394], [8.639, 8.682, 8.001], [1.067, 8.869, 13.435], [4.869, 7.239, 5.885], [3.324, 9.754, 11.383], [10.0, 7.893, 5.772], [8.78, 8.806, 6.353], [1.42, 0.281, 10.011], [7.026, 10.352, 9.208], [6.076, 3.838, 10.873], [8.999, 3.901, 13.161], [5.267, 8.388, 12.292], [5.409, 5.068, 13.146], [5.224, 0.85, 7.225], [3.758, 9.966, 8.911], [1.343, 3.382, 10.792], [3.627, 4.476, 11.272], [0.204, 5.249, 5.416], [0.657, 6.54, 7.654], [2.571, 9.643, 9.963], [5.748, 2.313, 6.704], [9.308, 0.088, 10.257], [9.159, 6.019, 20.003], [8.839, 3.944, 18.622], [8.126, 2.386, 24.436], [7.909, 5.592, 16.727], [10.252, 4.086, 20.288], [5.47, 3.177, 16.494], [7.584, 9.469, 19.341], [6.255, 3.818, 18.488], [3.728, 10.354, 19.431], [2.876, 5.891, 24.43], [10.405, 7.58, 20.396], [0.067, 2.389, 24.379], [1.233, 9.336, 20.738], [8.128, 5.885, 24.431], [2.869, 9.39, 24.433], [10.521, 7.642, 22.422], [9.272, 7.638, 24.009], [4.676, 2.668, 14.764], [6.685, 9.386, 22.908], [1.073, 2.396, 20.737], [9.273, 0.635, 24.011], [1.198, 5.941, 20.686], [7.798, 4.133, 22.619], [3.407, 7.62, 18.446], [9.185, 9.242, 20.466], [4.019, 0.637, 24.009], [5.272, 0.636, 22.424], [7.801, 0.634, 22.623], [2.163, 6.047, 18.521], [5.272, 7.635, 22.422], [4.02, 7.639, 24.006], [4.022, 4.138, 24.01], [5.138, 0.734, 20.372], [1.625, 5.822, 16.665], [2.468, 9.842, 16.872], [1.436, 5.891, 22.903], [7.57, 5.719, 18.768], [6.366, 9.548, 20.824], [6.686, 5.885, 22.908], [7.8, 7.637, 22.621], [5.272, 4.136, 22.426], [10.523, 0.637, 22.423], [6.374, 0.575, 18.711], [0.068, 5.89, 24.376], [6.944, 5.867, 15.022], [1.766, 3.029, 16.276], [0.896, 4.247, 18.689], [2.55, 7.641, 22.614], [2.551, 0.64, 22.617], [4.252, 1.881, 17.256], [6.685, 2.383, 22.909], [10.334, 0.618, 20.307], [1.433, 9.39, 22.904], [8.672, 4.997, 14.267], [7.727, 2.261, 19.036], [10.564, 9.39, 24.378], [1.436, 2.389, 22.906], [2.874, 2.39, 24.434], [10.472, 7.914, 14.121], [3.633, 4.739, 19.067], [0.73, 7.754, 18.589], [9.747, 1.923, 15.672], [5.31, 9.386, 24.376], [9.273, 4.134, 24.006], [5.316, 2.386, 24.382], [5.318, 5.89, 24.382], [8.121, 9.386, 24.441], [2.55, 4.139, 22.619], [6.46, 5.614, 20.498], [5.11, 4.105, 20.242], [10.522, 4.135, 22.42], [2.269, 9.257, 18.778], [8.856, 0.539, 18.7], [7.89, 0.202, 14.659], [2.725, 1.253, 15.28], [9.116, 2.322, 20.497], [5.389, 1.71, 12.627], [10.312, 4.213, 16.528], [7.002, 7.807, 15.147], [2.461, 2.398, 18.679], [10.263, 9.774, 16.537], [4.018, 2.406, 20.424], [7.349, 7.766, 18.412], [7.257, 2.342, 16.183], [8.374, 8.689, 13.566], [5.091, 9.123, 16.741], [0.131, 3.726, 13.165], [2.95, 5.016, 14.506], [5.304, 5.152, 15.92], [6.533, 2.407, 20.699]]}, "run_times": ["melt and quench of 2 cells with the learned potential PET-MAD, 64 runs (162 atoms): 2,928 to 5,736 s each on 4 vCPUs (AMD EPYC, Intel Xeon).", "r²SCAN relaxation, 128 runs (162 atoms): 255 to 2,929 s each on 16 vCPUs (AMD EPYC, Intel Xeon).", "HSE06 single point, 4 runs (162 atoms): 498 to 577 s each on 16 vCPUs (AMD EPYC)."]}